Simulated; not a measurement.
{"formula": "Ba2Sr3", "space_group": "R-3m", "property": "orbital make-up of the electronic states", "method": {"name": "r²SCAN, with Löwdin's projections of the states", "program": "our DFT code", "known_error": "In our tests on 61 crystals, our DFT code and VASP agreed within 0.05 eV on a centre and 1 point on a share nine times in ten, but another choice of orbitals often changes a share by 10 to 60% of itself, and typically moves a centre by 0.1 eV, or by 0.3 for an early metal's d and 0.7 for a metal's p."}, "notes": ["Our DFT code projects the states on free atoms' orbitals, made orthogonal by Löwdin's method, and our own script averages over energy, so counts and shares are approximate."], "caution": "Some of these results are doubtful; see the notes after them.", "values": {"filled_shells": null, "shares_at_the_fermi_level_percent": null}, "structure": {"cell": {"a": 4.407, "c": 54.292}, "sites": [["Ba", "6c", 0, 0, 0.4005], ["Sr", "3a", 0, 0, 0], ["Sr", "6c", 0, 0, 0.199]], "relaxed_in": "r²SCAN", "starting_structure": "a calculated one from the Alexandria database"}, "ground_state": {"method": "r²SCAN", "program": "our DFT code", "energy_above_hull_meV_per_atom": 0, "magnetic_order": "ferrimagnetic"}, "notes_on_the_results": {"notes": ["A run for this analysis departs from the ground state's: a moment differs by 0.19 μB. So one of the two isn't converged, or they are in different states. For that reason its figures, which follow, don't count as the crystal's values. Filled states per atom, of the shells that this analysis covers, with their centre, and in brackets their mean energies around the 10% and the 90% mark: Ba 5p, 6.0 electrons at −14.57 eV (−14.73 to −14.44). Energies are from the Fermi level, and states are counted down to −17 eV. A shell may have gaps between its marks, and a little weight in a distant band can pull either one far out.", "A run for this analysis departs from the ground state's: a moment differs by 0.19 μB. So one of the two isn't converged, or they are in different states. For that reason its figures, which follow, don't count as the crystal's values. States at the Fermi level, per eV and per atom of each element: Ba 5d 0.444 and Sr 4d 0.287. So the states there are 44% Ba 5d, 43% Sr 4d and 14% in other orbitals. The d shells of Ba and Sr are wide enough to take in part of their neighbours' states, so their shares can be too high. All the states, of both spins, per eV and atom: 0.404 at the Fermi level. Below it they average 1.076 over 0.3 eV and 0.984 over 1.5 eV, and above it 0.798 and 1.618. Within 1.5 eV of the Fermi level, and averaged over about 0.1 eV, that density is highest (2.45) at +1.35 eV. It is lowest (0.40) at the Fermi level.", "The remaining notes are on the crystal's structure and ground state.", "DFT often gives a metal weak moments that the real one lacks, so this one's may not be real."]}, "run_times": {"this_property": ["Our DFT code, r²SCAN single point with density of states, 8 runs (5 atoms, 17×17×17 k-mesh for the density of states, spin-polarised): from 4.2 min (9×9×9 k-mesh) to 63 min (14×14×14 k-mesh) on 16 vCPUs (AMD EPYC), summing to 2.7 h.", "Of these, the runs added for the analysis of the shells (methods run: r²SCAN) used 20 vCPU-hours.", "Of these, the runs added for the analysis of the Fermi level (methods run: r²SCAN) used 24 vCPU-hours.", "A calculation may also rest on runs that weren't added for it."]}}